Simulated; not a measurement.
{"series": "Ions by the loss of OH from Hf(OH)3X, in the gas", "what_changes": "the ligand X", "about": "These values are gathered from the members' own records, and the series may have further members that aren't given here. A pair of members is compared in the methods that have both. The methods disagree on it if two put it in opposite orders, each by more than any stated margin, and it's otherwise too close to tell if one is within that margin. Signs are counted likewise. A percentage is null where the mean size is within the margin. Agreement between methods doesn't show that they're right.", "quantities": [{"quantity": "the threshold at 0 K of dissociative attachment, with the electron on what is lost, in eV", "methods_and_checks": ["A threshold is the least energy that an electron has to bring for the parts at rest, with no barrier or resonance calculated, and a negative one means that the step gives out energy. Single points in PySCF, in a triple-zeta basis with diffuse functions (quadruple zeta for CCSD(T)), on ωB97X-D3(BJ) structures, with a shared spin–orbit shift and, unless the value is vertical, zero-point energy. A member may never have been made. Each ion has the lowest form that any start reached. Other isomers weren't searched for, and may lie lower. Thresholds of attachment aren't checked against measurements."], "members": [{"member": "e⁻ + HfCp(OH)3 → HfCp(OH)2 + OH⁻ (X = Cp)", "ωB97M-V": 3.67, "PBE0-D3(BJ)": 3.61, "r²SCAN-D4": 3.63, "B2GP-PLYP-D3(BJ)": 3.64}, {"member": "e⁻ + HfF(OH)3 → HfF(OH)2 + OH⁻ (X = F)", "ωB97M-V": 4.01, "PBE0-D3(BJ)": 3.94, "r²SCAN-D4": 3.94, "B2GP-PLYP-D3(BJ)": 3.97, "CCSD(T)": 3.94}, {"member": "e⁻ + HfCl(OH)3 → HfCl(OH)2 + OH⁻ (X = Cl)", "ωB97M-V": 4.01, "PBE0-D3(BJ)": 3.95, "r²SCAN-D4": 3.95, "B2GP-PLYP-D3(BJ)": 3.98, "CCSD(T)": 3.93}, {"member": "e⁻ + Hf(NMe2)(OH)3 → Hf(NMe2)(OH)2 + OH⁻ (X = NMe2, dimethylamido)", "ωB97M-V": 3.95, "PBE0-D3(BJ)": 3.87, "r²SCAN-D4": 3.85, "B2GP-PLYP-D3(BJ)": 3.91, "CCSD(T)": 3.85}, {"member": "e⁻ + Hf(OH)4 → Hf(OH)3 + OH⁻ (X = OH, hydroxo)", "ωB97M-V": 3.96, "PBE0-D3(BJ)": 3.89, "r²SCAN-D4": 3.89, "B2GP-PLYP-D3(BJ)": 3.92, "CCSD(T)": 3.87}], "agreement": {"margin": 0.05, "all methods": {"on_each_member's_sign": {"agree": 5, "disagree": 0}, "on_each_pair's_order": {"agree": 6, "disagree": 0, "too_close_to_tell": 4}}, "PBE0-D3(BJ) against ωB97M-V": {"on_each_member's_sign": {"agree": 5, "disagree": 0}, "on_each_pair's_order": {"agree": 6, "disagree": 0, "too_close_to_tell": 4}, "mean_difference": -0.068, "mean_absolute_difference_as_percent_of_the_mean_size": 1.7, "mean_absolute_difference_in_changes_between_members_as_percent_of_their_mean_size": 6.8}, "r²SCAN-D4 against ωB97M-V": {"on_each_member's_sign": {"agree": 5, "disagree": 0}, "on_each_pair's_order": {"agree": 6, "disagree": 0, "too_close_to_tell": 4}, "mean_difference": -0.068, "mean_absolute_difference_as_percent_of_the_mean_size": 1.7, "mean_absolute_difference_in_changes_between_members_as_percent_of_their_mean_size": 17.6}, "B2GP-PLYP-D3(BJ) against ωB97M-V": {"on_each_member's_sign": {"agree": 5, "disagree": 0}, "on_each_pair's_order": {"agree": 6, "disagree": 0, "too_close_to_tell": 4}, "mean_difference": -0.036, "mean_absolute_difference_as_percent_of_the_mean_size": 0.9, "mean_absolute_difference_in_changes_between_members_as_percent_of_their_mean_size": 4.1}, "CCSD(T) against ωB97M-V": {"on_each_member's_sign": {"agree": 4, "disagree": 0}, "on_each_pair's_order": {"agree": 2, "disagree": 0, "too_close_to_tell": 4}, "mean_difference": -0.085, "mean_absolute_difference_as_percent_of_the_mean_size": 2.1, "mean_absolute_difference_in_changes_between_members_as_percent_of_their_mean_size": null}}}, {"quantity": "the threshold at 0 K of dissociative ionisation, in eV", "methods_and_checks": ["A threshold is the least energy that an electron has to bring for the parts at rest, with no barrier or resonance calculated, and a negative one means that the step gives out energy. Single points in PySCF, in a triple-zeta basis with diffuse functions (quadruple zeta for CCSD(T)), on ωB97X-D3(BJ) structures, with a shared spin–orbit shift and, unless the value is vertical, zero-point energy. A member may never have been made. Each ion has the lowest form that any start reached. Other isomers weren't searched for, and may lie lower. The check that follows covers only the members that are marked as within it. On 16 measured thresholds of dissociative ionisation (of halomethanes, three hydrides and three carbonyls), ωB97M-V is off by a mean of 0.25 eV (2.1%), which passes the limit of 3% that was set beforehand, as do its trends."], "members": [{"member": "e⁻ + HfCp(OH)3 → HfCp(OH)2⁺ + OH + 2 e⁻ (X = Cp)", "ωB97M-V": 11.19, "PBE0-D3(BJ)": 11.05, "r²SCAN-D4": 11.19, "B2GP-PLYP-D3(BJ)": 11.22}, {"member": "e⁻ + HfF(OH)3 → HfF(OH)2⁺ + OH + 2 e⁻ (X = F)", "ωB97M-V": 12.58, "PBE0-D3(BJ)": 12.43, "r²SCAN-D4": 12.49, "B2GP-PLYP-D3(BJ)": 12.62, "CCSD(T)": 12.64}, {"member": "e⁻ + HfCl(OH)3 → HfCl(OH)2⁺ + OH + 2 e⁻ (X = Cl)", "ωB97M-V": 12.57, "PBE0-D3(BJ)": 12.41, "r²SCAN-D4": 12.48, "B2GP-PLYP-D3(BJ)": 12.6, "CCSD(T)": 12.62}, {"member": "e⁻ + Hf(NMe2)(OH)3 → Hf(NMe2)(OH)2⁺ + OH + 2 e⁻ (X = NMe2, dimethylamido)", "ωB97M-V": 11.59, "PBE0-D3(BJ)": 11.42, "r²SCAN-D4": 11.48, "B2GP-PLYP-D3(BJ)": 11.58, "CCSD(T)": 11.61}, {"member": "e⁻ + Hf(OH)4 → Hf(OH)3⁺ + OH + 2 e⁻ (X = OH, hydroxo)", "ωB97M-V": 12.04, "PBE0-D3(BJ)": 11.89, "r²SCAN-D4": 11.96, "B2GP-PLYP-D3(BJ)": 12.07, "CCSD(T)": 12.1}], "agreement": {"margin": 0.05, "all methods": {"on_each_member's_sign": {"agree": 5, "disagree": 0}, "on_each_pair's_order": {"agree": 9, "disagree": 0, "too_close_to_tell": 1}}, "PBE0-D3(BJ) against ωB97M-V": {"on_each_member's_sign": {"agree": 5, "disagree": 0}, "on_each_pair's_order": {"agree": 9, "disagree": 0, "too_close_to_tell": 1}, "mean_difference": -0.154, "mean_absolute_difference_as_percent_of_the_mean_size": 1.3, "mean_absolute_difference_in_changes_between_members_as_percent_of_their_mean_size": 1.9}, "r²SCAN-D4 against ωB97M-V": {"on_each_member's_sign": {"agree": 5, "disagree": 0}, "on_each_pair's_order": {"agree": 9, "disagree": 0, "too_close_to_tell": 1}, "mean_difference": -0.074, "mean_absolute_difference_as_percent_of_the_mean_size": 0.6, "mean_absolute_difference_in_changes_between_members_as_percent_of_their_mean_size": 6.1}, "B2GP-PLYP-D3(BJ) against ωB97M-V": {"on_each_member's_sign": {"agree": 5, "disagree": 0}, "on_each_pair's_order": {"agree": 9, "disagree": 0, "too_close_to_tell": 1}, "mean_difference": 0.024, "mean_absolute_difference_as_percent_of_the_mean_size": 0.2, "mean_absolute_difference_in_changes_between_members_as_percent_of_their_mean_size": 2.7}, "CCSD(T) against ωB97M-V": {"on_each_member's_sign": {"agree": 4, "disagree": 0}, "on_each_pair's_order": {"agree": 5, "disagree": 0, "too_close_to_tell": 1}, "mean_difference": 0.0475, "mean_absolute_difference_as_percent_of_the_mean_size": 0.4, "mean_absolute_difference_in_changes_between_members_as_percent_of_their_mean_size": 3.7}}}, {"quantity": "the threshold at 0 K of dissociative attachment, with the electron on what remains, in eV", "methods_and_checks": ["A threshold is the least energy that an electron has to bring for the parts at rest, with no barrier or resonance calculated, and a negative one means that the step gives out energy. Single points in PySCF, in a triple-zeta basis with diffuse functions (quadruple zeta for CCSD(T)), on ωB97X-D3(BJ) structures, with a shared spin–orbit shift and, unless the value is vertical, zero-point energy. A member may never have been made. Each ion has the lowest form that any start reached. Other isomers weren't searched for, and may lie lower. Thresholds of attachment aren't checked against measurements."], "members": [{"member": "e⁻ + HfCp(OH)3 → HfCp(OH)2⁻ + OH (X = Cp)", "ωB97M-V": 5.32, "PBE0-D3(BJ)": 5.11, "r²SCAN-D4": 5.18, "B2GP-PLYP-D3(BJ)": 5.21}, {"member": "e⁻ + HfF(OH)3 → HfF(OH)2⁻ + OH (X = F)", "ωB97M-V": 5.04, "PBE0-D3(BJ)": 4.89, "r²SCAN-D4": 5.01, "B2GP-PLYP-D3(BJ)": 5.02, "CCSD(T)": 4.94}, {"member": "e⁻ + HfCl(OH)3 → HfCl(OH)2⁻ + OH (X = Cl)", "ωB97M-V": 4.97, "PBE0-D3(BJ)": 4.83, "r²SCAN-D4": 4.94, "B2GP-PLYP-D3(BJ)": 4.95, "CCSD(T)": 4.85}, {"member": "e⁻ + Hf(NMe2)(OH)3 → Hf(NMe2)(OH)2⁻ + OH (X = NMe2, dimethylamido)", "ωB97M-V": 5.32, "PBE0-D3(BJ)": 5.13, "r²SCAN-D4": 5.21, "B2GP-PLYP-D3(BJ)": 5.27, "CCSD(T)": 5.16}, {"member": "e⁻ + Hf(OH)4 → Hf(OH)3⁻ + OH (X = OH, hydroxo)", "ωB97M-V": 5.22, "PBE0-D3(BJ)": 5.05, "r²SCAN-D4": 5.16, "B2GP-PLYP-D3(BJ)": 5.2, "CCSD(T)": 5.11}], "agreement": {"margin": 0.05, "all methods": {"on_each_member's_sign": {"agree": 5, "disagree": 0}, "on_each_pair's_order": {"agree": 7, "disagree": 0, "too_close_to_tell": 3}}, "PBE0-D3(BJ) against ωB97M-V": {"on_each_member's_sign": {"agree": 5, "disagree": 0}, "on_each_pair's_order": {"agree": 9, "disagree": 0, "too_close_to_tell": 1}, "mean_difference": -0.172, "mean_absolute_difference_as_percent_of_the_mean_size": 3.3, "mean_absolute_difference_in_changes_between_members_as_percent_of_their_mean_size": 18.4}, "r²SCAN-D4 against ωB97M-V": {"on_each_member's_sign": {"agree": 5, "disagree": 0}, "on_each_pair's_order": {"agree": 7, "disagree": 0, "too_close_to_tell": 3}, "mean_difference": -0.074, "mean_absolute_difference_as_percent_of_the_mean_size": 1.4, "mean_absolute_difference_in_changes_between_members_as_percent_of_their_mean_size": 30.6}, "B2GP-PLYP-D3(BJ) against ωB97M-V": {"on_each_member's_sign": {"agree": 5, "disagree": 0}, "on_each_pair's_order": {"agree": 8, "disagree": 0, "too_close_to_tell": 2}, "mean_difference": -0.044, "mean_absolute_difference_as_percent_of_the_mean_size": 0.9, "mean_absolute_difference_in_changes_between_members_as_percent_of_their_mean_size": 21.4}, "CCSD(T) against ωB97M-V": {"on_each_member's_sign": {"agree": 4, "disagree": 0}, "on_each_pair's_order": {"agree": 5, "disagree": 0, "too_close_to_tell": 1}, "mean_difference": -0.122, "mean_absolute_difference_as_percent_of_the_mean_size": 2.4, "mean_absolute_difference_in_changes_between_members_as_percent_of_their_mean_size": 15.4}}}]}